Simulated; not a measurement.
{"step": "H2* + F* → HF* + H*", "face": "IrSi(011)", "about": "Part of a network of reactions for the thermal atomic layer deposition of IrSi on itself. The slab was cut from the crystal at rev-vdW-DF2's lattice (a = 5.556, b = 3.295, c = 6.265 Å), and is 7.4 Å thick, with its lowest 50% of atoms held and Si outermost. In rev-vdW-DF2 it had the lowest surface energy, by only 1 to 3%, of 38 endings of 9 low-index faces that aren't polar, each in its smallest cell, at chemical potentials midway between those of the film's equilibria with its two neighbouring solids. In rev-vdW-DF2's tests of this slab with Cl, CO and an adatom, a finer k-mesh than the energies' moved an energy of adsorption by up to 0.03 eV (1.6%), and more held layers by 0.07 eV (4.1%), where the percentages are of those energies' mean size.", "method": "Plane-wave PAW DFT in our DFT code. rev-vdW-DF2 made the structures and vibrations, from starts that learned potentials proposed, and r²SCAN+rVV10, optB88-vdW and RPBE are single points on those structures. optB88-vdW is close kin to rev-vdW-DF2, so their agreement shows little, and RPBE has no dispersion, so it binds large fragments too weakly. A star marks what is adsorbed. Each fragment is alone in its cell on a clean face, where a film that grows is crowded and rough. Energies are electronic, with no zero-point energy unless they say so. The slab is Ir48Si48, with its lowest 48 atoms held, in a cell of 1.57 nm² by 25 Å, with a dipole correction. Its k-mesh is 2×2 shifted for structures and 2×2 shifted for energies, which are extrapolated from a Gaussian smearing of 0.2 eV. Each energy had a search for lower electronic states. rev-vdW-DF2's also tested for a magnet, and the other methods have spin only where it found one. Wavenumbers are with the slab held still, so by the reduced mass the stretch of a bond to one of its atoms is too low, by up to about half where that atom is much the lighter. Reactants and products are each at their lowest found, and apart, from runs that aren't among those timed here. For a metal complex that any cycle doses, a whole silane, H2, O2, O3 and N2O, that is only among the forms in which it lands from the gas. Atoms count as bonded within 1.22 times the sum of their covalent radii plus 0.1 Å, and hollows of different stacking aren't told apart.", "search": "The learned potential PET-MAD began 18 scans and 40 guesses with the bonds half made, and refined the lowest, which it also tried at 24 other places. Another learned potential climbed from 32 copies of the lowest tops. DFT tried 2 of the lowest paths, and a lower one may exist. Moves between sites and conformers are taken to be faster than the step. One calculator jumped between all these structures, which is the likely cause of any warning on its trajectory's energy.", "known_errors": ["Against 15 barriers of small molecules on Ru, Rh, Ir and NiAl, derived from measurements (three are those of functionals that match molecular beams, one of them RPBE), the mean absolute error was 0.41 eV (46% of the mean size) in rev-vdW-DF2, 0.50 (55%) in r²SCAN+rVV10, 0.35 (39%) in optB88-vdW and 0.16 (18%) in RPBE. On average rev-vdW-DF2 put the 7 from the gas 0.56 eV (77%) too low, the 5 splittings on the surface 0.29 eV (31%) too low and the 3 recombinations 0.28 eV (22%) too high. In rev-vdW-DF2, 29 differences between them of over 0.2 eV (0.87 on average) were 58% off, and 86% had the right sign. So rev-vdW-DF2 missed our pass mark (0.2 eV and 25%, with differences under 50% off and 85% right in sign). RPBE met it. Trends between faces are barely tested. No measured case had a halogen, a precursor or a large ligand, or was on Mo or a silicide.", "A random 162 steps were searched again on PET-MAD alone, about three times as hard and from another seed. In rev-vdW-DF2 its top was over 0.1 eV lower (about 14% of a typical barrier) in 24, and that much higher in 11. Only 10 of the lower ones were converged saddles that lead to the products, and those were at most 0.5 eV lower.", "As a test of the program alone, VASP made r²SCAN+rVV10 single points on the same structures for 1099 steps of smaller fragments without spin. Its barriers differed from our DFT code's by a mean 0.004 eV (0.6% of their mean size), and by at most 0.03."], "outcome": "The top is a saddle that was converged on DFT's forces, with a negative curvature along its mode. DFT relaxations from its two sides gave the structures before and after it. Those could stop at 0.05 eV/Å, so either may be a shelf and no true minimum.", "top_above_the_reactants_eV": {"rev-vdW-DF2": 1.42, "r²SCAN+rVV10": 1.44, "optB88-vdW": 1.52, "RPBE": 1.54, "range": "0.12 eV, 8% of their mean size (0.10 eV without RPBE)"}, "reaction_energy_eV": {"rev-vdW-DF2": 1.0, "r²SCAN+rVV10": 0.97, "optB88-vdW": 1.13, "RPBE": 1.04, "range": "0.16 eV, 15% of their mean size (0.16 eV without RPBE)", "signs": "agree"}, "rates": {"about": "By transition-state theory, at kT/h over the highest in free energy of the top and the two sides, with no tunnelling, diffusion or count of equivalent paths. Where two fragments meet, a constant is per site, and is to be multiplied by both coverages. The adsorbate's atoms vibrate harmonically on a rigid slab, with imaginary modes and those under 50 cm⁻¹ raised to that, which understates the entropy of what is loosely bound.", "°C": [200, 300, 400], "forward": {"rev-vdW-DF2_zero_point_change_to_the_top_eV": 0.02, "rev-vdW-DF2_prefactor_over_the_top_at_300_°C_per_s": "1.6e+10", "log10_rate_constant_per_s": {"rev-vdW-DF2": [-5.0, -2.5, -0.8], "r²SCAN+rVV10": [-5.2, -2.6, -0.9], "optB88-vdW": [-6.1, -3.4, -1.5], "RPBE": [-6.3, -3.6, -1.7], "range": [1.3, 1.1, 0.9], "range_without_RPBE": [1.1, 0.9, 0.7]}}, "backward": {"rev-vdW-DF2_zero_point_change_to_the_top_eV": -0.08, "rev-vdW-DF2_prefactor_over_the_top_at_300_°C_per_s": "1.7e+11", "log10_rate_constant_per_s": {"rev-vdW-DF2": [7.6, 8.2, 8.6], "r²SCAN+rVV10": [7.2, 7.8, 8.3], "optB88-vdW": [8.0, 8.5, 8.9], "RPBE": [6.8, 7.5, 8.0], "range": [1.2, 1.0, 0.9], "range_without_RPBE": [0.8, 0.7, 0.6]}}}, "in_rev-vdW-DF2": {"apart": {"H2*": "no bond to the slab", "F*": "F to 1 Si", "HF*": "no bond to the slab", "H*": "H to 1 Ir"}, "along_the_path": {"before": {"eV_against_the_top_on_the_structures_mesh": -1.41, "parting_H1–H2_Å": 0.75, "forming_H1–F3_Å": 2.77, "bonded": "F to 1 Si"}, "top": {"eV_against_the_top_on_the_structures_mesh": 0.0, "parting_H1–H2_Å": 1.1, "forming_H1–F3_Å": 1.16, "bonded": "H to 1 Si; F to 1 Si"}, "after": {"eV_against_the_top_on_the_structures_mesh": -0.3, "parting_H1–H2_Å": 1.83, "forming_H1–F3_Å": 0.95, "bonded": "H to 1 Si"}}, "at_the_top": {"bonds_to_the_slab_Å": {"H2–Si(s)": [1.66], "F3–Si(s)": [1.9]}, "own_bonds_Å": {"H1–F3": 1.16}, "bader_charge_e": -0.78, "bader_charges_e": {"H1": 0.53, "H2": -0.54, "F3": -0.77}, "work_function_eV": {"clean": 4.95, "with_it": 4.92}, "largest_move_of_a_slab_atom_Å": 0.22, "wavenumbers_cm-1": "950i 125 222 421 493 1018 1026 1252 1611", "structure_Å": "H1 0.00 0.00 1.78; H2 -0.78 -0.76 1.71; F3 0.83 0.81 1.86; Si(s) -1.06 -1.16 0.12; Si(s) 1.30 1.27 0.08"}}, "run_times": ["a search for a fragment's poses with the learned potential PET-MAD (98 atoms): 167 s on 16 vCPUs (AMD EPYC).", "a search for a step's saddles with the learned potential PET-MAD (99 atoms): 710 s on 16 vCPUs (AMD EPYC).", "rev-vdW-DF2 search for a saddle and its ends in our DFT code, with the learned potential PET-MAD choosing the steps, 2 runs (99 atoms): 501 to 515 s each on 16 vCPUs (AMD EPYC).", "rev-vdW-DF2 relaxation of a slab in our DFT code (96 atoms): 55 s on 16 vCPUs (AMD EPYC).", "rev-vdW-DF2 single point on a slab in our DFT code, with a search for lower electronic states, 3 runs (96 to 99 atoms): 29 to 266 s each on 16 vCPUs (AMD EPYC).", "r²SCAN+rVV10 single point on a slab in our DFT code, with a search for lower electronic states, 2 runs (96 to 99 atoms): 116 to 119 s each on 16 vCPUs (AMD EPYC).", "optB88-vdW single point on a slab in our DFT code, with a search for lower electronic states, 2 runs (96 to 99 atoms): 31 to 45 s each on 16 vCPUs (AMD EPYC).", "RPBE single point on a slab in our DFT code, with a search for lower electronic states, 2 runs (96 to 99 atoms): 21 to 33 s each on 16 vCPUs (AMD EPYC).", "searches for saddles and their ends with a learned potential, and not DFT (99 atoms): 18 s on one shared H100.", "rev-vdW-DF2 force constants of an adsorbate by finite differences in our DFT code (99 atoms): 1,045 s on 16 vCPUs (Intel Xeon)."]}